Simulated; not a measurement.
{"formula": "K2ThTeO6", "space_group": "Fm-3m", "property": "band gap", "method": {"name": "HSE06, without phonons or spin–orbit coupling, but for the values that name the coupling", "program": "dft", "known_error": "In our tests on crystals other than halides to which it gave 4 to 6 eV, HSE06 missed 14 measured band gaps by 0.4 eV on average, nearly always too narrow, and 28 edges of absorption by as much, either way."}, "notes": ["The change that spin–orbit coupling makes to the gap is from HSE06 made self-consistent with it."], "values": {"band_gap_eV": 5.06, "gap_type": "indirect", "valence_top_at": "Γ", "conduction_bottom_at": "X", "least_direct_gap_eV": 5.09, "least_direct_gap_at": "X", "band_gap_with_spin_orbit_eV": 5.07, "least_direct_gap_with_spin_orbit_eV": 5.1}, "structure": {"cell": {"a": 8.437}, "sites": [["K", "8c", 0.25, 0.25, 0.25], ["Th", "4a", 0, 0, 0], ["Te", "4b", 0.5, 0.5, 0.5], ["O", "24e", 0.2709, 0, 0]], "relaxed_in": "r²SCAN", "starting_structure": "a calculated one from the Alexandria database"}, "ground_state": {"method": "r²SCAN", "program": "dft", "energy_above_hull_meV_per_atom": 0, "band_gap_eV": 3.97, "band_gap_with_spin_orbit_eV": 3.98, "magnetic_order": "none"}, "run_times": {"this_property": ["HSE06 single point (10 atoms, 4×4×4 k-mesh): 7 s on 16 vCPUs (AMD EPYC).", "HSE06 single point with band energies (10 atoms, 3×3×3 k-mesh, bands at 1 k-point): 10 s on 16 vCPUs (Intel Xeon).", "HSE06+SOC single point with band energies (10 atoms, 3×3×3 k-mesh, bands at 1 k-point): 19 s on 16 vCPUs (AMD EPYC).", "Together these used 9.6 vCPU-minutes."]}}